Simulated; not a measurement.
{"formula": "Ag3InF8", "space_group": "P1", "property": "band gap and magnetic moments under pressure", "method": {"name": "r²SCAN, from cells of slightly less and more volume with the shape and atoms relaxed, at 0 K", "program": "dft", "known_error": "In our tests of r²SCAN on nine mostly stiff crystals without moments, the gap's dE/d ln V was on average 1.0 eV from the measured one and its dE/dP 7 meV per GPa, though a soft crystal's error per GPa can be many times that, and those tests say nothing of a magnet's slopes."}, "notes": ["The remaining notes are on the crystal's structure and ground state.", "r²SCAN can choose the wrong magnetic order, or give one to a crystal that really has none."], "caution": "The crystal's structure or ground state is in some doubt; see the notes after the results.", "structure": {"cell": {"a": 5.51, "b": 6.142, "c": 6.743, "alpha": 88.45, "beta": 87.12, "gamma": 63.69}, "sites": [["Ag", "1a", 0, 0, 0], ["Ag", "1a", 0.0008, 0.4886, 0.2507], ["Ag", "1a", 0.4933, 0.9981, 0.4943], ["In", "1a", 0.9852, 0.5216, 0.7461], ["F", "1a", 0.1884, 0.134, 0.7388], ["F", "1a", 0.2015, 0.1057, 0.2588], ["F", "1a", 0.222, 0.5729, 0.9437], ["F", "1a", 0.2361, 0.4817, 0.491], ["F", "1a", 0.7013, 0.551, 0.553], ["F", "1a", 0.7846, 0.9071, 0.7342], ["F", "1a", 0.7941, 0.4547, 0.0036], ["F", "1a", 0.7974, 0.8773, 0.2523]], "relaxed_in": "r²SCAN", "starting_structure": "a calculated one from the Alexandria database"}, "values": {"gap_slope_with_pressure_meV_per_GPa": -88.9, "gap_slope_with_log_volume_eV": 2.57, "least_direct_gap_slope_with_log_volume_eV": 1.13, "log_moment_slope_with_log_volume": 0.85, "hydrostatic_bulk_modulus_GPa": 28.9}, "ground_state": {"method": "r²SCAN", "program": "dft", "energy_above_hull_meV_per_atom": 78, "band_gap_eV": 0.17, "magnetic_order": "antiferromagnetic"}, "notes_on_the_results": {"notes": ["With 1% less and more volume (steps of 0.01 in ln V), and the shape and atoms relaxed, in the same magnetic order, the pressure changes by +0.30 and −0.27 GPa, which is a bulk modulus of 28.9 GPa. Each 1% of volume changes a by 0.84%, b by 0.27% and c by 0.05%, and the angles too.", "The r²SCAN gap changes by −25 meV when squeezed and by +27 meV when stretched, so dE/d ln V is 2.57 eV and dE/dP is −88.9 meV per GPa.", "The least direct gap changes by −11 meV when squeezed and by +12 meV when stretched, so its dE/d ln V is 1.13 eV and its dE/dP is −39.1 meV per GPa.", "The integral of the spin density's size, which is 0.16 μB per atom, changes by −0.83% when squeezed and by +0.88% when stretched, so d ln m/d ln V is 0.85.", "The remaining notes are on the crystal's structure and ground state.", "The crystal's relaxation began in space group C222 with 12 atoms in the primitive cell, and didn't keep that symmetry.", "Without a U, the gap in r²SCAN of a compound with moments on an open d shell can be several times too narrow."]}, "run_times": {"this_property": ["r²SCAN relaxation in a fixed cell, 11 runs (24 atoms, 112 k-points, spin-polarised): from 59 s (1 step) to 2.4 min (6 steps) on 16 vCPUs (AMD EPYC), summing to 19 min.", "r²SCAN single point with band energies, 3 runs (24 atoms, 112 k-points, spin-polarised): from 2.1 min to 2.2 min (both of those: bands at 198 k-points) on 16 vCPUs (AMD EPYC), summing to 6.6 min.", "Together these used 6.9 vCPU-hours."]}}